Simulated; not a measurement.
{"formula": "Cu3Ag", "space_group": "P4/nmm", "property": "plasma frequency and Fermi velocity", "method": {"name": "r²SCAN", "program": "The DFT code and BoltzTraP2 26.3.1", "known_error": "In our tests on 28 metals, its plasma frequencies missed the measured ones by 13% in the median and were mostly too high, most of all in the magnets Fe and FeSn, at 1.7 and 2.6 times the measured."}, "notes": ["BoltzTraP2 interpolated the bands from 6325 irreducible k-points. The sums over the Fermi surface are at 300 K, without spin–orbit coupling. The plasma frequency is Drude's, unscreened. All electrons are taken to have one mean free path λ, which isn't calculated. Correlations that make electrons heavier are left out."], "caution": "The crystal's structure or ground state is in some doubt; see the notes after the results.", "values": {"plasma_frequency_eV": 8.65, "rms_fermi_velocity_1e5_m_per_s": 11.4, "resistivity_times_mean_free_path_1e-16_ohm_m2": 7.62, "lowest_plasma_frequency_eV": 8.4, "highest_plasma_frequency_eV": 8.77, "resistivity_times_mean_free_path_along_best_axis_1e-16_ohm_m2": 7.23, "resistivity_times_mean_free_path_along_worst_axis_1e-16_ohm_m2": 8.55}, "structure": {"origin_choice": 2, "cell": {"a": 2.772, "c": 13.468}, "sites": [["Cu", "2c", 0.25, 0.25, 0.056], ["Cu", "2c", 0.25, 0.25, 0.2796], ["Cu", "2c", 0.25, 0.25, 0.8324], ["Ag", "2c", 0.25, 0.25, 0.5814]], "relaxed_in": "r²SCAN", "starting_structure": "a calculated one from the Open Quantum Materials Database"}, "ground_state": {"method": "r²SCAN", "program": "dft", "energy_above_hull_meV_per_atom": 57, "magnetic_order": "none"}, "notes_on_the_results": {"notes": ["The plasma frequency is 8.77 eV in the ab plane and 8.40 along c, with a root mean square of 8.65.", "The resistivity times λ is 7.23 × 10⁻¹⁶ Ω m² in the ab plane and 8.55 along c, with a harmonic mean of 7.62.", "The remaining notes are on the crystal's structure and ground state.", "The crystal's relaxation began in space group Pmmn with 8 atoms in the primitive cell, and ended within 0.03 Å of the higher symmetry of space group P4/nmm.", "Learned potentials relaxed some other structures of this formula and put them higher, and DFT didn't calculate them, so one may still be lower."]}, "run_times": {"this_property": ["r²SCAN single point with band energies (8 atoms, 392 k-points, bands at 150 k-points): 21 s on 4 vCPUs (Intel Xeon).", "r²SCAN single point with band energies, 16 runs (8 atoms, 392 k-points): from 9 s (bands at 320 k-points) to 20 s (bands at 903 k-points) on 16 vCPUs (AMD EPYC), summing to 4.1 min.", "BoltzTraP2, band interpolation and Boltzmann transport, 4 runs (8 atoms, 8 bands): from 15 s (150 irreducible k-points) to 52 s (2,312 irreducible k-points) on 4 vCPUs (AMD EPYC), summing to 1.7 min.", "BoltzTraP2, band interpolation and Boltzmann transport (8 atoms, 8 bands, 6,325 irreducible k-points): 3.2 min on 32 vCPUs (AMD EPYC).", "Together these used 3.0 vCPU-hours."]}}